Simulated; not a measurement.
{"formula": "TmWO4Br", "space_group": "P-1", "property": "infrared spectrum", "method": {"name": "r²SCAN, from the harmonic vibrations at Γ and the Born charges", "program": "our DFT code", "known_error": "In our tests of r²SCAN on 200 measured infrared and Raman lines of 41 crystals, half of the frequencies were within 1.6% and nine in ten within 7%, soft ones worst, but no intensity was compared with a measurement; none of those tests used our PAW files with 4f in the core."}, "notes": ["By symmetry, the optical modes are 42Ag, seen in Raman spectra alone; and 39Au, seen in infrared spectra alone.", "Only a few kinds of bond are examined in naming a mode's motion, so it may also stretch others.", "The lines are at their harmonic, transverse frequencies. Stability away from Γ wasn't calculated. Intensities are areas, averaged over directions and for a mole of the formula as it's written. A relative one has the largest as 100, and is null where symmetry forbids the line. Only the main shares of the kinetic energy are given.", "The values leave out spin–orbit coupling.", "The remaining notes are on the crystal's structure and ground state.", "Tm is calculated as trivalent, with its 4f electrons held in the core, so their moment and levels are left out. Its PAW file is pslibrary's, regenerated with an added f projector that was set by agreement with VASP.", "Tm's empty 4f level may really lie below the conduction band, and narrow the gap.", "The gap in r²SCAN is usually too narrow, unless a real 4f level lies inside it.", "The ground state's values with spin–orbit coupling are our DFT code's without it, plus the changes that VASP finds in r²SCAN, since our DFT code can't add it with our PAW files that hold 4f electrons in the core."], "caution": "Some of these results are doubtful; see the notes after them.", "structure": {"cell": {"a": 6.906, "b": 7.16, "c": 10.757, "alpha": 102.12, "beta": 108.46, "gamma": 95.4}, "sites": [["Tm", "2i", 0.1238, 0.3341, 0.2353], ["Tm", "2i", 0.1701, 0.0971, 0.7315], ["W", "2i", 0.2233, 0.817, 0.1331], ["W", "2i", 0.2675, 0.5831, 0.6254], ["O", "2i", 0.09, 0.0092, 0.1869], ["O", "2i", 0.1535, 0.6241, 0.1986], ["O", "2i", 0.1487, 0.7373, 0.9557], ["O", "2i", 0.1579, 0.7776, 0.7049], ["O", "2i", 0.1599, 0.4992, 0.4456], ["O", "2i", 0.23, 0.3882, 0.697], ["O", "2i", 0.464, 0.3479, 0.333], ["O", "2i", 0.506, 0.1064, 0.7967], ["Br", "2i", 0.2348, 0.9844, 0.4788], ["Br", "2i", 0.313, 0.2759, 0.016]], "relaxed_in": "r²SCAN", "starting_structure": "a calculated one from the Materials Project"}, "values": {"infrared_active_lines": 39, "strongest_line_cm-1": 736, "its_intensity_km_per_mol": 1249, "total_intensity_km_per_mol": 5075, "highest_polar_longitudinal_frequency_cm-1": 1005, "lines": [{"frequency_cm-1": 41, "symmetry": "Au", "relative_intensity": 0, "raman_active": false, "kinetic_energy": "Br 76%"}, {"frequency_cm-1": 45, "symmetry": "Ag", "relative_intensity": null, "raman_active": true, "kinetic_energy": "Br 39%, Tm 26%, W 24%"}, {"frequency_cm-1": 47, "symmetry": "Ag", "relative_intensity": null, "raman_active": true, "kinetic_energy": "Br 38%, Tm 29%, W 24%"}, {"frequency_cm-1": 51, "symmetry": "Ag", "relative_intensity": null, "raman_active": true, "kinetic_energy": "W 31%, Tm 30%, Br 29%"}, {"frequency_cm-1": 56, "symmetry": "Ag", "relative_intensity": null, "raman_active": true, "kinetic_energy": "Br 73%"}, {"frequency_cm-1": 56, "symmetry": "Au", "relative_intensity": 0, "raman_active": false, "kinetic_energy": "Br 53%, W 24%"}, {"frequency_cm-1": 64, "symmetry": "Ag", "relative_intensity": null, "raman_active": true, "kinetic_energy": "Tm 37%, W 30%, Br 26%"}, {"frequency_cm-1": 73, "symmetry": "Au", "relative_intensity": 0, "raman_active": false, "kinetic_energy": "Br 52%, Tm 29%"}, {"frequency_cm-1": 79, "symmetry": "Au", "relative_intensity": 0, "raman_active": false, "kinetic_energy": "Br 55%, Tm 21%, W 18%"}, {"frequency_cm-1": 80, "symmetry": "Au", "relative_intensity": 0, "raman_active": false, "kinetic_energy": "W 44%, Tm 25%, Br 20%"}, {"frequency_cm-1": 82, "symmetry": "Ag", "relative_intensity": null, "raman_active": true, "kinetic_energy": "Tm 44%, Br 30%, W 18%"}, {"frequency_cm-1": 90, "symmetry": "Ag", "relative_intensity": null, "raman_active": true, "kinetic_energy": "Tm 44%, W 33%"}, {"frequency_cm-1": 95, "symmetry": "Ag", "relative_intensity": null, "raman_active": true, "kinetic_energy": "W 48%, Br 24%, O 15%", "motion": "shifts WO₄ groups"}, {"frequency_cm-1": 95, "symmetry": "Au", "relative_intensity": 0, "raman_active": false, "kinetic_energy": "W 37%, O 30%, Br 26%"}, {"frequency_cm-1": 97, "symmetry": "Au", "relative_intensity": 0, "raman_active": false, "kinetic_energy": "Tm 37%, Br 32%, W 22%"}, {"frequency_cm-1": 103, "symmetry": "Ag", "relative_intensity": null, "raman_active": true, "kinetic_energy": "W 38%, O 28%, Br 22%"}, {"frequency_cm-1": 105, "symmetry": "Ag", "relative_intensity": null, "raman_active": true, "kinetic_energy": "W 35%, O 28%, Br 21%"}, {"frequency_cm-1": 110, "symmetry": "Au", "relative_intensity": 0, "raman_active": false, "kinetic_energy": "Br 32%, Tm 31%, O 20%"}, {"frequency_cm-1": 115, "symmetry": "Ag", "relative_intensity": null, "raman_active": true, "kinetic_energy": "Br 43%, O 32%, W 19%"}, {"frequency_cm-1": 120, "symmetry": "Au", "relative_intensity": 1, "raman_active": false, "kinetic_energy": "W 36%, O 24%, Tm 21%"}, {"frequency_cm-1": 121, "symmetry": "Ag", "relative_intensity": null, "raman_active": true, "kinetic_energy": "Br 33%, Tm 30%, W 21%"}, {"frequency_cm-1": 124, "symmetry": "Au", "relative_intensity": 7, "raman_active": false, "kinetic_energy": "Br 39%, Tm 34%"}, {"frequency_cm-1": 129, "symmetry": "Ag", "relative_intensity": null, "raman_active": true, "kinetic_energy": "Tm 32%, O 27%, Br 24%"}, {"frequency_cm-1": 135, "symmetry": "Ag", "relative_intensity": null, "raman_active": true, "kinetic_energy": "Br 41%, Tm 32%, W 16%"}, {"frequency_cm-1": 136, "symmetry": "Au", "relative_intensity": 8, "raman_active": false, "kinetic_energy": "Tm 43%, Br 24%, O 24%"}, {"frequency_cm-1": 141, "symmetry": "Au", "relative_intensity": 5, "raman_active": false, "kinetic_energy": "Br 35%, Tm 34%, W 16%"}, {"frequency_cm-1": 143, "symmetry": "Ag", "relative_intensity": null, "raman_active": true, "kinetic_energy": "Tm 55%, Br 29%"}, {"frequency_cm-1": 143, "symmetry": "Ag", "relative_intensity": null, "raman_active": true, "kinetic_energy": "O 56%, Tm 24%"}, {"frequency_cm-1": 149, "symmetry": "Au", "relative_intensity": 0, "raman_active": false, "kinetic_energy": "Br 56%, Tm 18%"}, {"frequency_cm-1": 160, "symmetry": "Ag", "relative_intensity": null, "raman_active": true, "kinetic_energy": "Br 57%, Tm 21%"}, {"frequency_cm-1": 163, "symmetry": "Ag", "relative_intensity": null, "raman_active": true, "kinetic_energy": "Tm 39%, Br 30%, W 19%"}, {"frequency_cm-1": 164, "symmetry": "Au", "relative_intensity": 4, "raman_active": false, "kinetic_energy": "Tm 51%, W 30%"}, {"frequency_cm-1": 169, "symmetry": "Au", "relative_intensity": 6, "raman_active": false, "kinetic_energy": "Tm 55%, W 22%, O 19%"}, {"frequency_cm-1": 177, "symmetry": "Ag", "relative_intensity": null, "raman_active": true, "kinetic_energy": "Tm 45%, W 29%, O 23%"}, {"frequency_cm-1": 177, "symmetry": "Au", "relative_intensity": 1, "raman_active": false, "kinetic_energy": "O 61%, Tm 22%"}, {"frequency_cm-1": 196, "symmetry": "Ag", "relative_intensity": null, "raman_active": true, "kinetic_energy": "O 84%", "motion": "turns WO₄ groups"}, {"frequency_cm-1": 197, "symmetry": "Au", "relative_intensity": 3, "raman_active": false, "kinetic_energy": "O 77%", "motion": "turns WO₄ groups"}, {"frequency_cm-1": 210, "symmetry": "Au", "relative_intensity": 3, "raman_active": false, "kinetic_energy": "O 89%", "motion": "turns WO₄ groups"}, {"frequency_cm-1": 216, "symmetry": "Ag", "relative_intensity": null, "raman_active": true, "kinetic_energy": "O 74%", "motion": "turns WO₄ groups"}, {"frequency_cm-1": 222, "symmetry": "Ag", "relative_intensity": null, "raman_active": true, "kinetic_energy": "O 65%, Tm 20%", "motion": "turns WO₄ groups"}, {"frequency_cm-1": 229, "symmetry": "Au", "relative_intensity": 3, "raman_active": false, "kinetic_energy": "O 81%", "motion": "turns WO₄ groups"}, {"frequency_cm-1": 235, "symmetry": "Ag", "relative_intensity": null, "raman_active": true, "kinetic_energy": "O 79%", "motion": "turns WO₄ groups"}, {"frequency_cm-1": 236, "symmetry": "Au", "relative_intensity": 0, "raman_active": false, "kinetic_energy": "O 80%", "motion": "turns WO₄ groups"}, {"frequency_cm-1": 239, "symmetry": "Ag", "relative_intensity": null, "raman_active": true, "kinetic_energy": "O 87%", "motion": "turns WO₄ groups"}, {"frequency_cm-1": 247, "symmetry": "Au", "relative_intensity": 0, "raman_active": false, "kinetic_energy": "O 87%", "motion": "turns WO₄ groups"}, {"frequency_cm-1": 271, "symmetry": "Au", "relative_intensity": 2, "raman_active": false, "kinetic_energy": "O 90%", "motion": "bends WO₄ groups"}, {"frequency_cm-1": 284, "symmetry": "Ag", "relative_intensity": null, "raman_active": true, "kinetic_energy": "O 95%", "motion": "bends WO₄ groups"}, {"frequency_cm-1": 291, "symmetry": "Au", "relative_intensity": 4, "raman_active": false, "kinetic_energy": "O 91%", "motion": "bends WO₄ groups"}, {"frequency_cm-1": 294, "symmetry": "Ag", "relative_intensity": null, "raman_active": true, "kinetic_energy": "O 94%", "motion": "bends WO₄ groups"}, {"frequency_cm-1": 300, "symmetry": "Au", "relative_intensity": 0, "raman_active": false, "kinetic_energy": "O 95%", "motion": "bends WO₄ groups"}, {"frequency_cm-1": 319, "symmetry": "Au", "relative_intensity": 5, "raman_active": false, "kinetic_energy": "O 93%", "motion": "bends WO₄ groups"}, {"frequency_cm-1": 323, "symmetry": "Ag", "relative_intensity": null, "raman_active": true, "kinetic_energy": "O 93%", "motion": "bends WO₄ groups"}, {"frequency_cm-1": 327, "symmetry": "Au", "relative_intensity": 2, "raman_active": false, "kinetic_energy": "O 93%", "motion": "bends WO₄ groups"}, {"frequency_cm-1": 331, "symmetry": "Ag", "relative_intensity": null, "raman_active": true, "kinetic_energy": "O 96%", "motion": "bends WO₄ groups"}, {"frequency_cm-1": 336, "symmetry": "Ag", "relative_intensity": null, "raman_active": true, "kinetic_energy": "O 94%", "motion": "bends WO₄ groups"}, {"frequency_cm-1": 341, "symmetry": "Au", "relative_intensity": 3, "raman_active": false, "kinetic_energy": "O 92%", "motion": "bends WO₄ groups"}, {"frequency_cm-1": 345, "symmetry": "Ag", "relative_intensity": null, "raman_active": true, "kinetic_energy": "O 95%", "motion": "bends WO₄ groups"}, {"frequency_cm-1": 347, "symmetry": "Au", "relative_intensity": 3, "raman_active": false, "kinetic_energy": "O 98%", "motion": "bends WO₄ groups"}, {"frequency_cm-1": 355, "symmetry": "Ag", "relative_intensity": null, "raman_active": true, "kinetic_energy": "O 95%", "motion": "bends WO₄ groups"}, {"frequency_cm-1": 358, "symmetry": "Au", "relative_intensity": 4, "raman_active": false, "kinetic_energy": "O 94%", "motion": "bends WO₄ groups"}, {"frequency_cm-1": 384, "symmetry": "Ag", "relative_intensity": null, "raman_active": true, "kinetic_energy": "O 97%", "motion": "bends WO₄ groups"}, {"frequency_cm-1": 393, "symmetry": "Ag", "relative_intensity": null, "raman_active": true, "kinetic_energy": "O 95%", "motion": "bends WO₄ groups"}, {"frequency_cm-1": 399, "symmetry": "Au", "relative_intensity": 7, "raman_active": false, "kinetic_energy": "O 94%", "motion": "bends WO₄ groups"}, {"frequency_cm-1": 418, "symmetry": "Au", "relative_intensity": 12, "raman_active": false, "kinetic_energy": "O 95%", "motion": "bends WO₄ groups"}, {"frequency_cm-1": 425, "symmetry": "Ag", "relative_intensity": null, "raman_active": true, "kinetic_energy": "O 93%", "motion": "bends WO₄ groups"}, {"frequency_cm-1": 736, "symmetry": "Au", "relative_intensity": 100, "raman_active": false, "kinetic_energy": "O 88%", "motion": "stretches W–O antisymmetrically"}, {"frequency_cm-1": 743, "symmetry": "Ag", "relative_intensity": null, "raman_active": true, "kinetic_energy": "O 89%", "motion": "stretches W–O antisymmetrically"}, {"frequency_cm-1": 784, "symmetry": "Ag", "relative_intensity": null, "raman_active": true, "kinetic_energy": "O 90%", "motion": "stretches W–O antisymmetrically"}, {"frequency_cm-1": 792, "symmetry": "Au", "relative_intensity": 9, "raman_active": false, "kinetic_energy": "O 90%", "motion": "stretches W–O antisymmetrically"}, {"frequency_cm-1": 828, "symmetry": "Ag", "relative_intensity": null, "raman_active": true, "kinetic_energy": "O 89%", "motion": "stretches W–O antisymmetrically"}, {"frequency_cm-1": 842, "symmetry": "Au", "relative_intensity": 93, "raman_active": false, "kinetic_energy": "O 90%", "motion": "stretches W–O antisymmetrically"}, {"frequency_cm-1": 854, "symmetry": "Ag", "relative_intensity": null, "raman_active": true, "kinetic_energy": "O 89%", "motion": "stretches W–O antisymmetrically"}, {"frequency_cm-1": 860, "symmetry": "Au", "relative_intensity": 1, "raman_active": false, "kinetic_energy": "O 89%", "motion": "stretches W–O antisymmetrically"}, {"frequency_cm-1": 861, "symmetry": "Ag", "relative_intensity": null, "raman_active": true, "kinetic_energy": "O 89%", "motion": "stretches W–O antisymmetrically"}, {"frequency_cm-1": 883, "symmetry": "Au", "relative_intensity": 95, "raman_active": false, "kinetic_energy": "O 90%", "motion": "stretches W–O antisymmetrically"}, {"frequency_cm-1": 903, "symmetry": "Ag", "relative_intensity": null, "raman_active": true, "kinetic_energy": "O 91%", "motion": "stretches W–O antisymmetrically"}, {"frequency_cm-1": 943, "symmetry": "Au", "relative_intensity": 10, "raman_active": false, "kinetic_energy": "O 91%", "motion": "stretches W–O antisymmetrically"}, {"frequency_cm-1": 984, "symmetry": "Au", "relative_intensity": 6, "raman_active": false, "kinetic_energy": "O 99%", "motion": "stretches W–O symmetrically"}, {"frequency_cm-1": 985, "symmetry": "Ag", "relative_intensity": null, "raman_active": true, "kinetic_energy": "O 99%", "motion": "stretches W–O symmetrically"}, {"frequency_cm-1": 994, "symmetry": "Au", "relative_intensity": 5, "raman_active": false, "kinetic_energy": "O 100%", "motion": "stretches W–O symmetrically"}, {"frequency_cm-1": 1002, "symmetry": "Ag", "relative_intensity": null, "raman_active": true, "kinetic_energy": "O 100%", "motion": "stretches W–O symmetrically"}]}, "ground_state": {"method": "r²SCAN", "program": "our DFT code", "energy_above_hull_meV_per_atom": 0, "magnetic_order_without_4f_moments": "none"}, "notes_on_the_results": {"notes": ["The second strongest line, at 883 cm⁻¹, is 95% as strong as the strongest, so a small error could make them change places.", "The Born charges, as means over directions and each element's atoms, are 4.53 for Tm, 4.61 for W, −2.00 for O and −1.16 for Br. A line's dipole needn't follow from the mean Born charges, since their principal values run from −4.38 to −0.74 for O and from −1.79 to −0.74 for Br."]}, "run_times": {"this_property": ["Our DFT code, r²SCAN DFPT Γ-point phonons, permittivity and Born charges with their ground state (28 atoms, 24 k-points, 288-point k-mesh for the field's response in a reduced basis): 70 min on 16 vCPUs (Intel Xeon)."]}}